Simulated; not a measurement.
{"formula": "MnPO4", "space_group": "Pnma", "property": "refractive index and optical absorption", "method": {"name": "r²SCAN+U by independent particles, moved to HSE06's gap, without excitons, local fields, phonons or spin–orbit coupling", "program": "dft", "known_error": "We have no test on magnets, and in our tests on 54 other crystals with direct gaps over 1.2 eV, it missed the refractive index measured below the gap by 3% on average."}, "notes": ["The onsets share the error of HSE06's gap. In our tests on 44 magnetic insulators of 3d metals, HSE06 missed the measured gap, mostly an edge of absorption, by 0.7 eV on average, and was usually too wide.", "Coordinates of k are in the reciprocal axes of the conventional cell.", "The remaining notes are on the crystal's structure and ground state.", "A crystal with this formula and space group has been made, but this one began from another, predicted structure, and needn't have the same arrangement of atoms.", "In our tests on oxides, the gap in r²SCAN with a U missed measured ones by 0.5 eV on average, and was about as often too wide as too narrow.", "r²SCAN+U can choose the wrong magnetic order, or give one to a crystal that really has none."], "caution": "Some of these results are doubtful; see the notes after them.", "structure": {"cell": {"a": 8.521, "b": 6.548, "c": 4.743}, "sites": [["Mn", "4a", 0, 0, 0], ["P", "4c", 0.1788, 0.25, 0.4611], ["O", "4c", 0.1244, 0.25, 0.767], ["O", "4c", 0.3635, 0.25, 0.4306], ["O", "8d", 0.1244, 0.0552, 0.3129]], "relaxed_in": "r²SCAN+U (U = 1.7 eV on Mn)", "starting_structure": "a calculated one from the Materials Project"}, "values": {"refractive_index_at_long_wavelengths": 1.93, "electronic_permittivity": 3.71, "refractive_index_at_589_nm": 2.02, "refractive_index_at_589_nm_by_polarisation": {"along a": 1.97, "along b": 2.03, "along c": 2.07}, "birefringence_at_long_wavelengths": 0.068, "birefringence_at_589_nm": 0.098, "abbe_number": null, "onset_of_direct_absorption_at_1_per_μm_eV": 2.68, "onset_above_band_gap_eV": 0.13, "onset_of_direct_absorption_at_10_per_μm_eV": 3.34, "direct_absorption_at_589_nm_per_μm": 0, "efficiency_of_an_ideal_solar_cell_0.5_μm_thick_by_direct_absorption_percent": 9.0}, "measured": ["Measured: refractive index 1.85 (purpurite, single crystal, at 589 nm, least principal value).", "Measured: refractive index 1.92 (purpurite, single crystal, at 589 nm, greatest principal value).", "Measured: size of the birefringence 0.07 (purpurite, at 589 nm)."], "ground_state": {"method": "r²SCAN+U", "program": "dft", "energy_above_hull_meV_per_atom": 5, "magnetic_order": "ferromagnetic"}, "notes_on_the_results": {"notes": ["Every transition is moved up by 1.51 eV, which makes the least direct gap 2.55 eV, as in HSE06. That is also its band gap.", "The transition across r²SCAN+U's least direct gap, at a point near k = (0, 0, 0.33), is forbidden or nearly so: its Kane energy 2|p|²/m is under 0.01 eV. No transition at that point up to 3.0 eV higher has a mean Kane energy of 1 eV.", "Some polarisation reaches 1 per μm at 2.65 eV, and at 2.81 eV all of them do, a spread of 0.16 eV. By axis, it is first reached at 2.81 eV along a, 2.65 eV along b and 2.65 eV along c.", "Up to 10 eV, the mean ε₂, smoothed by 0.1 eV, has peaks of 2.1 at 4.2 eV and 3.1 at 6.8 eV.", "The mean index rises by 0.1220 from 656 to 486 nm, for an Abbe number of 8.4, which doesn't count, since the crystal absorbs at or near those wavelengths.", "Sunlight (AM1.5G) offers 5.6 mA/cm² above the band gap of 2.55 eV, of which a film 500 nm thick on a mirror, with no reflection at its front, absorbs 4.4. With only the radiative loss of a perfect absorber with that gap, a film's efficiency would be 9.0%. That is as uncertain as the absorption near the edge.", "The shift exceeds the gap that it corrects, so the strength of the absorption near the edge is uncertain. Where that absorption is strong, the index is uncertain too, even at long wavelengths. In a magnet one shift for all transitions is crude, and those within an ion's own shell, which colour many such crystals, are missing.", "The remaining notes are on the crystal's structure and ground state.", "The crystal lies 5 meV per atom above another structure of this formula, one built by analogy with a form of MnAsO₄, in space group P2_1/c."]}, "run_times": {"this_property": ["HSE06 single point with band energies (24 atoms, 32 k-points, bands at 1 k-point, spin-polarised): 55 s on 16 vCPUs (AMD EPYC).", "r²SCAN+U single point with independent-particle optics (24 atoms, 160 k-points, 80-point k-mesh for the optics, 178 bands, k·p interpolation between the k-points, spin-polarised): 46 s on 16 vCPUs (AMD EPYC).", "r²SCAN+U single point with independent-particle optics (24 atoms, 160 k-points, 1 k-point for the optics, 50 empty bands, spin-polarised): 41 s on 16 vCPUs (AMD EPYC).", "Together these used 38 vCPU-minutes."]}}